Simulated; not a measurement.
{"property": "how strain changes a hop's barrier", "host": "zinc-blende ZnTe", "formula": "ZnTe", "defect": "an interstitial Sb", "symbol": "Sb_i", "method": "Plane-wave PAW DFT, in a supercell of 256 sites with one k-point away from Γ, Gaussian smearing of 0.01 eV and no symmetry, at 0 K and without vibrations, dispersion or spin–orbit coupling. The starts are the lowest form and the highest saddle of the lowest path for long-range travel that a search with elastic bands had found in r²SCAN, without strain and with an older build. r²SCAN relaxed the atoms to 0.005 eV/Å without strain, and to 0.01 at each strain of the series. The saddle, to twice those forces, came from a minimum-mode search that tested its curvature and order once but not its ends, and was mostly followed by relaxations across that mode and our own Newton steps along it. HSE06 and PBEsol each moved the atoms again, without strain. Each method has its own lattice and elastic constants, and its cutoff's middle is 450 eV in r²SCAN, 390 eV in HSE06 and 390 eV in PBEsol. Each relaxed cell was searched for lower electronic states. A strained one starts from the unstrained structure and magnetic order, so another form may come lower under strain. Dipoles come from the stress less the perfect supercell's, averaged over the defect's own symmetry. Charged formation energies have Kumagai and Oba's correction, with r²SCAN's static permittivity and its slope in the strain. Their dipoles take the band edge's own slope, in place of the program's estimated offset. A barrier is a plain difference of energies.", "known_error": "This kind missed its check against measurements. The main methods missed five measured migration volumes, all small, by 93% of their mean size on average. Only one was in a host with a gap, germanium, where r²SCAN has the right sign but over twice the size. No saddle's anisotropy was checked. A migration volume can depend on the supercell's size, mostly in oxides and Ge. In r²SCAN a larger supercell changed 13 of 77 migration volumes by over 10% and 0.5 Å³, with a median of 19% among those. Ten of them were among the 32 in oxides, and two among the five in Ge.", "definitions": "Strain and stress are positive in tension. The conventional cell's a lies along x and its b in the plane of x and y, and tensors are listed as xx, yy, zz, yz, xz and xy. The elastic dipole is minus the formation energy's slope in the strain, with the atoms' chemical potentials fixed. The relaxation volume is that energy's slope in the pressure, where 1 Å³ is 6.24 meV/GPa. It's the crystal's change of volume at a fixed number of sites. An atom's listed neighbours are only its nearest, and may leave out bonds that are over about a tenth longer. A charged defect's values depend on where its electrons go, and have the Fermi level tied to the valence band's top unless they name the conduction band. Where a strain splits either edge, dipoles and slopes take its mean. The barrier is the saddle's energy over the lowest form's, which needn't lie beside it, and leaves out the defect's formation. The migration dipole is the saddle's less the mean over the lowest form's orientations, and a positive migration volume means that pressure raises the barrier. Under biaxial strain the crystal is a film on the named plane with a free face, and under uniaxial stress a bar along the named direction with free sides, both by linear elasticity. Slopes are for the printed orientation under each equivalent plane or direction. The series takes at each sign the one that lowers the energy most, as if the defect could turn, and does so for the form and the saddle separately, so it gives the easiest copy of this hop, which needn't be enough for long-range travel. The barrier's slopes hold only while a strain splits the lowest form's orientations by less than kT.", "notes": ["Another saddle on the path lay within 0.15 eV of this one, and could become the highest under strain.", "This charge needn't be the stable one at a given Fermi level."], "host_crystal": {"space_group": "F-43m", "a_b_c_Å": {"r²SCAN": [6.114, 6.114, 6.114], "HSE06": [6.146, 6.146, 6.146], "PBEsol": [6.066, 6.066, 6.066]}, "volume_per_atom_Å3": {"r²SCAN": 28.57, "HSE06": 29.02, "PBEsol": 27.9}, "bulk_modulus_GPa": {"r²SCAN": 50, "HSE06": 48, "PBEsol": 50}, "elastic_constants_in_r²SCAN_GPa": {"C11": 72, "C12": 39, "C44": 34}, "band_gap_eV": {"r²SCAN": 1.8, "HSE06": 2.16, "PBEsol": 1.24}, "gap_under_pressure_meV_per_GPa": {"r²SCAN": 101.0, "HSE06": 109.3, "PBEsol": 94.1}}, "lowest_form": {"charge": 1, "net_spin_μB": 0, "structure_in_r²SCAN": {"point_group_within_0.04_Å": "m", "in_words": "One Sb lies between the sites, with 1 Zn at 2.49 Å and 2 Te at 2.82 to 2.83 Å. One Zn has 1 Sb at 2.49 Å and 2 Te at 2.50 to 2.62 Å, and lies 1.16 Å from a site of Zn, which in the perfect crystal has 4 neighbours at a mean 2.65 Å. The host's other largest moves are Te by 0.63 Å, Te by 0.50 Å, Te by 0.49 Å and Te by 0.37 Å.", "nearest_atoms_Å": ["Zn 0.36 -0.36 1.13", "Sb -0.36 0.36 -1.13", "Te 2.07 -2.07 1.80", "Te -1.37 1.37 2.04", "Te -1.32 -2.17 -1.94", "Te 2.17 1.32 -1.94"]}, "Bader_charges_and_volumes_in_r²SCAN": "Sb +0.20 e and 30.0 Å³; Zn +0.46 e and 20.4 Å³; the perfect host's Te -0.61 e and 40.1 Å³; the perfect host's Zn +0.61 e and 17.0 Å³", "elastic_dipole_eV": {"r²SCAN": [12.2, 12.2, 19.1, 0.2, -0.2, 0.1], "HSE06": [11.3, 11.3, 18.2, 0.2, -0.2, -0.1], "PBEsol": [11.5, 11.5, 17.8, 0.0, 0.0, 0.3]}, "relaxation_volume_Å3": {"r²SCAN": 46.6, "HSE06": 45.8, "PBEsol": 43.3}, "relaxation_volume_with_the_Fermi_level_at_the_conduction_band_Å3": {"r²SCAN": 62.8, "HSE06": 63.3, "PBEsol": 58.3}}, "saddle": {"charge": 1, "net_spin_μB": 0, "structure_in_r²SCAN": {"point_group_within_0.04_Å": "1", "in_words": "One Sb lies between the sites, with 2 Zn at 2.61 to 2.71 Å and 1 Te at 2.65 Å. One Te lies between the sites, with 2 Zn at 2.60 to 2.71 Å and 1 Sb at 2.65 Å. A site of Te, which in the perfect crystal has 4 neighbours at a mean 2.65 Å, is empty, with 3 Zn at 2.92 to 3.03 Å and 1 Zn at 3.29 Å from its middle. The host's other largest moves are Zn by 0.65 Å, Zn by 0.46 Å, Te by 0.40 Å and Zn by 0.39 Å.", "nearest_atoms_Å": ["Te -1.17 0.06 0.74", "Sb 1.06 0.24 -0.70", "Zn -1.87 -2.22 1.75", "Zn 1.81 -1.95 -1.89", "Zn -1.77 1.31 -1.58", "Zn 1.92 1.59 1.49", "Te 3.48 3.00 -0.04"]}, "Bader_charges_and_volumes_in_r²SCAN": "Sb +0.08 e and 32.4 Å³; Te -0.41 e and 36.2 Å³", "elastic_dipole_eV": {"r²SCAN": [16.0, 12.7, 10.6, 2.5, -5.1, 4.7], "HSE06": [15.0, 12.1, 10.0, 2.3, -4.3, 4.2], "PBEsol": [14.2, 12.0, 10.1, 2.2, -4.4, 4.3]}, "relaxation_volume_Å3": {"r²SCAN": 42.1, "HSE06": 41.7, "PBEsol": 38.5}, "relaxation_volume_with_the_Fermi_level_at_the_conduction_band_Å3": {"r²SCAN": 58.3, "HSE06": 59.2, "PBEsol": 53.5}}, "hop": {"largest_moves_between_its_ends": "Sb by (1.2, -1.3, 1.2) Å", "barrier_eV": {"r²SCAN": 0.68, "HSE06": 0.75, "PBEsol": 0.54}, "migration_dipole_eV": {"r²SCAN": [1.5, -1.8, -3.8, 2.5, -5.1, 4.7], "HSE06": [1.4, -1.5, -3.5, 2.3, -4.3, 4.2], "PBEsol": [0.6, -1.6, -3.5, 2.2, -4.4, 4.3]}, "migration_volume_Å3": {"r²SCAN": -4.5, "HSE06": -4.1, "PBEsol": -4.8}, "slopes_of_the_barrier": {"meV_per_%_of_biaxial_strain": {"(0 0 1)": {"r²SCAN": -38, "HSE06": -37, "PBEsol": -30}, "(0 1 0)": {"r²SCAN": 4, "HSE06": 5, "PBEsol": 11}, "(1 0 0)": {"r²SCAN": 73, "HSE06": 66, "PBEsol": 58}}, "meV_per_%_of_strain_under_uniaxial_stress": {"[1 1 0]": {"r²SCAN": -66, "HSE06": -61, "PBEsol": -59}, "[1 -1 0]": {"r²SCAN": 28, "HSE06": 25, "PBEsol": 29}, "[1 0 -1]": {"r²SCAN": -49, "HSE06": -41, "PBEsol": -39}, "[0 1 1]": {"r²SCAN": 11, "HSE06": 9, "PBEsol": 6}, "[0 1 -1]": {"r²SCAN": 62, "HSE06": 56, "PBEsol": 51}, "[1 0 1]": {"r²SCAN": 53, "HSE06": 46, "PBEsol": 50}}}, "classical_rates_with_an_assumed_prefactor_of_1e13_per_s": {"at_400_°C": {"log10_of_hops_per_s": {"r²SCAN": 7.9, "HSE06": 7.4, "PBEsol": 9.0}, "factor_at_1_GPa_of_pressure": {"r²SCAN": 1.6, "HSE06": 1.6, "PBEsol": 1.7}, "range_of_the_methods_in_decades": 1.6}}}, "agreement_of_the_methods": "Each of the defect's volumes and slopes has 3 methods. Of the 14 that aren't close to zero, they agree on every sign, and their range is a median 15% of the largest size.", "series_in_r²SCAN": {"hydrostatic_pressure": {"volume_change_%": [-1.5, 0.0, 1.5], "pressure_GPa": [0.77, 0.0, -0.72], "lowest_form": {"mean_distance_from_Sb_to_its_1_nearest_Zn_Å": [2.484, 2.488, 2.493]}, "saddle": {"mean_distance_from_Sb_to_its_2_nearest_Zn_Å": [2.648, 2.658, 2.666]}, "barrier_eV": [0.655, 0.677, 0.697]}, "biaxial_strain_on_(0 0 1)_unless_another_is_named": {"strain_%": [-2.0, -1.0, 0.0, 1.0, 2.0], "stress_GPa": [-1.47, -0.71, 0.0, 0.66, 1.27], "volume_change_per_unit_strain": 0.91, "lowest_form": {"plane": ["(0 0 1)", "(0 0 1)", null, "(0 1 0)", "(0 1 0)"], "mean_distance_from_Sb_to_its_1_nearest_Zn_Å": [2.493, 2.49, 2.488, 2.493, 2.498]}, "saddle": {"plane": ["(1 0 0)", "(1 0 0)", null, "(0 0 1)", "(0 0 1)"], "mean_distance_from_Sb_to_its_2_nearest_Zn_Å": [2.612, 2.635, 2.658, 2.658, 2.655]}, "barrier_eV": [0.722, 0.7, 0.677, 0.685, 0.691]}, "uniaxial_stress_along_[1 1 0]_unless_another_is_named": {"strain_%": [-1.0, 0.0, 1.0], "stress_GPa": [-0.69, 0.0, 0.66], "volume_change_per_unit_strain": 0.45, "lowest_form": {"direction": ["[1 -1 0]", null, "[1 0 -1]"], "mean_distance_from_Sb_to_its_1_nearest_Zn_Å": [2.489, 2.488, 2.491]}, "saddle": {"direction": ["[0 1 -1]", null, "[1 1 0]"], "mean_distance_from_Sb_to_its_2_nearest_Zn_Å": [2.642, 2.658, 2.656]}, "barrier_eV": [0.665, 0.677, 0.64]}}, "run_times": ["r²SCAN relaxation and search for lower states of the perfect supercell, in the DFT code (256 atoms): 494 s on 32 vCPUs (AMD EPYC).", "r²SCAN relaxation and search for lower states, in the DFT code (257 atoms): 811 s on 32 vCPUs (AMD EPYC 9755).", "r²SCAN relaxations and searches for lower states under strain of the perfect supercell, in the DFT code, 8 runs (256 atoms): 1,006 to 2,238 s each on 32 vCPUs (AMD EPYC 9755, Intel Xeon 6975P-C).", "r²SCAN relaxations and searches for lower states under strain, in the DFT code (257 atoms): 5,039 s on 32 vCPUs (AMD EPYC 9755).", "r²SCAN saddle search and search for lower states, in the DFT code (257 atoms): 3,556 s on 32 vCPUs (AMD EPYC 9755).", "r²SCAN saddle searches and searches for lower states under strain, in the DFT code (257 atoms): 15,191 s on 32 vCPUs (Intel Xeon 6975P-C).", "HSE06 relaxation and search for lower states of the perfect supercell, in the DFT code (256 atoms): 110 s on one H100.", "HSE06 relaxation and search for lower states, in the DFT code (257 atoms): 125 s on one H100.", "HSE06 saddle search and search for lower states, in the DFT code (257 atoms): 357 s on one H100.", "PBEsol relaxation and search for lower states of the perfect supercell, in the DFT code (256 atoms): 418 s on 32 vCPUs (AMD EPYC 9755).", "PBEsol relaxation and search for lower states, in the DFT code (257 atoms): 613 s on 32 vCPUs (Intel Xeon 6975P-C).", "PBEsol saddle search and search for lower states, in the DFT code (257 atoms): 612 s on 32 vCPUs (Intel Xeon 6975P-C)."]}